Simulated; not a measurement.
{"formula": "Mn2VAl", "space_group": "Fm-3m", "property": "relaxed structure and ground state", "method": {"name": "optB88-vdW", "program": "VASP 6.6.1", "in_general": "The crystal is relaxed with density functional theory in VASP, a plane-wave PAW code, using optB88-vdW, a nonlocal van der Waals functional, with spin. DFT starts from a learned potential's guess (PET-MAD or PET-OMat) where that lies near the starting structure, and from the starting structure too where the guess goes far. A few collinear magnetic orders are tried wherever a moment survives, and the relaxation keeps the starting symmetry unless such an order lowers it. All this is at 0 K, for perfectly ordered crystals, without zero-point energy, spin–orbit coupling or a Hubbard U. VASP gives the energies, forces and stresses, and our own optimiser moves the atoms and the cell, with the stress corrected for the finite cutoff.", "caveats": ["This functional's exchange is a GGA's, which makes a magnetic insulator's gap far too narrow, or closes it. In our test rev-vdW-DF2 gave NiCl₂ 1.0 eV, where HSE06 gave 4.2."]}, "notes": ["This functional's exchange is a GGA's, which makes a magnetic insulator's gap far too narrow, or closes it. In our test rev-vdW-DF2 gave NiCl₂ 1.0 eV, where HSE06 gave 4.2."], "values": {"volume_Å3_per_atom": 12.16, "density_g_per_cm3": 6.41, "formation_energy_eV_per_atom": -0.328, "band_gap_eV": 0.0, "magnetic_order": "ferrimagnetic", "net_spin_moment_μB_per_formula_unit": 1.99, "largest_atomic_spin_moment_μB": 1.35}, "structure": {"cell": {"a": 5.794}, "sites": [["Mn", "8c", 0.25, 0.25, 0.25], ["V", "4a", 0, 0, 0], ["Al", "4b", 0.5, 0.5, 0.5]], "relaxed_in": "optB88-vdW", "starting_structure": "a calculated one from the Materials Project", "before_relaxation": {"space_group": "Fm-3m", "cell": {"a": 6.061}, "sites": [["Mn", "8c", 0.25, 0.25, 0.25], ["V", "4a", 0, 0, 0], ["Al", "4b", 0.5, 0.5, 0.5]]}}, "notes_on_the_results": {"notes": ["Relaxed Mn₂VAl: space group Fm-3m, 4 atoms in the primitive cell, 12.16 Å³ per atom, 6.41 g/cm³", "Neighbours: Mn has 4 V at 2.51 Å, 4 Al at 2.51 Å and 6 Mn at 2.90 Å. V has 8 Mn at 2.51 Å and 6 Al at 2.90 Å. Al has 8 Mn at 2.51 Å and 6 V at 2.90 Å.", "Formation energy: −0.328 eV per atom, from antiferromagnetic γ-Mn (space group I4/mmm, not its usual form), bcc V (space group Im-3m) and fcc Al (space group Fm-3m).", "Magnetism: ferrimagnetic, with a net moment of 1.99 μB per formula unit (μ₀M = 0.477 T). Spins are opposed in all of the Mn–V pairs at 2.51 Å and in none of the Mn–Mn pairs at 2.90 Å. The moments within atomic spheres, whose radii are about 0.4 of each atom's shortest bond and so grow with it, are Mn 1.35, V −0.70 μB.", "This is the lowest state found from 14 collinear starts. On the structure relaxed from parallel spins, rougher runs with fewer k-points give the states these energies in meV per Mn or V atom, by the share of pairs that are opposed: this order (all of Mn–V at 2.51 Å and none of Mn–Mn at 2.90 Å), 0; 3/4 of Mn–V at 2.51 Å and half of Mn–Mn at 2.90 Å (1.0 μB on Mn and 0.2 μB on V), +48; 2/3 of Mn–Mn at 2.90 Å (0.9 μB on Mn and no moment on V), +58. Some spins of a parallel start turned over by themselves, so there is no relaxed parallel state to compare with. The list leaves out further states, from +67 up.", "Band gap (optB88-vdW): none, so it is a metal. The density of states at the Fermi level, averaged over about 0.1 eV, is 0.74 per eV per atom. Its spin polarisation is 95%, in favour of the minority spin. It isn't a half-metal: the majority spin has a gap of 0.43 eV, but the Fermi level lies 0.07 eV below it."]}, "run_times": {"this_calculation": ["VASP, optB88-vdW single point, 16 runs: from 23 s (4 atoms, 8×8×8 k-mesh, spin-polarised, light settings) to 3.0 min (8 atoms, 216 k-points, spin-polarised, light settings) on 16 vCPUs, summing to 24 min.", "The learned potential PET-OMat, finite-difference Hessian to precondition DFT's relaxation, 3 runs: from 13 s (8 atoms) to 15 s (4 atoms) on 4 vCPUs (AMD EPYC), summing to 42 s.", "VASP, optB88-vdW relaxation, 3 runs (spin-polarised): from 2.1 min (4 atoms, 7×7×7 k-mesh, 3 steps) to 5.3 min (8 atoms, 192 k-points, 4 steps) on 16 vCPUs, summing to 11 min.", "VASP, optB88-vdW single point with band energies (4 atoms, 13×13×13 k-mesh, bands at 114 k-points, spin-polarised): 2.0 min on 16 vCPUs (AMD EPYC).", "Together these used 9.8 vCPU-hours."]}}